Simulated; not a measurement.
{"formula": "SrMgSn2Cl8", "space_group": "P2/m", "property": "relaxed structure and formation energy", "method": {"name": "r²SCAN+rVV10", "program": "dft"}, "notes": ["A learned potential took the relaxation's first steps, and DFT finished it. No distortion of lower symmetry was looked for, except any that an order of spins or orbitals brings, so the crystal may be unstable against one.", "The values with spin–orbit coupling rest on a further run, with no atom moved. All the others leave it out.", "The hull is built from a list of measured and predicted phases of these elements, in the same method. Most of those were relaxed by a learned potential and then loosely by DFT, which in a few left the potential's cell as it was.", "A label such as Cl1 counts that element's sites, in the structure's order.", "Our list of phases has no other structure of this formula, so none was compared.", "The gap of a halide in r²SCAN+rVV10 is typically 25 to 35% too narrow, by our tests."], "values": {"formation_energy_eV_per_atom": -1.82, "energy_above_hull_meV_per_atom": 84, "cohesive_energy_eV_per_atom": 3.59, "band_gap_eV": 3.23, "gap_is_direct": true, "least_direct_gap_eV": 3.23, "density_g_per_cm3": 3.12, "volume_Å3_per_atom": 28.11, "magnetic_order": "none", "formation_energy_with_spin_orbit_eV_per_atom": -1.814, "band_gap_with_spin_orbit_eV": 3.16, "least_direct_gap_with_spin_orbit_eV": 3.16, "dimensions_of_bonding": 3, "is_polar": false, "nearest_neighbours_Å": {"Mg–Cl": 2.52, "Sn–Cl": 2.82, "Sr–Cl": 2.86}, "neighbours": {"Sr": "6 Cl (2 at 2.86 and 4 at 2.89 Å) [SrCl₆ octahedron, angles 74 to 106°]", "Mg": "6 Cl (4 at 2.52 and 2 at 2.53 Å) [MgCl₆ octahedron, angles 87 to 93°]", "Sn": "6 Cl (2 at 2.82, 2 at 2.84 and 2 at 2.85 Å) [SnCl₆ octahedron, angles 78 to 95°]", "Cl1": "2 Sn at 2.82 Å and 1 Sr at 2.86 Å", "Cl2": "1 Mg at 2.53 Å and 2 Sn at 2.85 Å", "Cl3": "1 Mg at 2.52 Å, 1 Sn at 2.84 Å and 1 Sr at 2.89 Å"}, "shortest_distances_of_other_pairs_Å": {"Sn–Sn": 3.91}, "lowest_mixture_of_other_formulas": [{"formula": "SrSn2Cl6", "space_group": "Cc", "share_of_atoms": 0.75, "formation_energy_eV_per_atom": -1.795, "structure_is_from": "our own calculations"}, {"formula": "MgCl2", "space_group": "R-3m", "share_of_atoms": 0.25, "formation_energy_eV_per_atom": -2.229, "structure_is_from": "the Materials Project"}], "energy_above_that_mixture_meV_per_atom": 84}, "structure": {"cell": {"a": 6.26, "b": 8.306, "c": 6.488, "beta": 90.41}, "sites": [["Sr", "1a", 0, 0, 0], ["Mg", "1b", 0, 0.5, 0], ["Sn", "2l", 0.5, 0.2649, 0.5], ["Cl", "2m", 0.2573, 0, 0.6377], ["Cl", "2n", 0.2249, 0.5, 0.677], ["Cl", "4o", 0.2338, 0.2789, 0.144]], "relaxed_in": "r²SCAN+rVV10", "before_relaxation": {"source": "a calculated one from the Alexandria database", "space_group": "P2/m", "cell": {"a": 6.406, "b": 8.458, "c": 6.623, "beta": 90.73}, "sites": [["Sr", "1a", 0, 0, 0], ["Mg", "1b", 0, 0.5, 0], ["Sn", "2l", 0.5, 0.2644, 0.5], ["Cl", "2m", 0.2766, 0, 0.6585], ["Cl", "2n", 0.2485, 0.5, 0.6921], ["Cl", "4o", 0.2157, 0.2792, 0.1594]]}}, "notes_on_the_results": {"notes": ["Through its 6 Cl, Sr shares edges with 2 Mg, and corners with 8 Sn. Through its 6 Cl, Mg shares edges with 2 Sr, and corners with 8 Sn. Through its 6 Cl, Sn shares edges with 2 Sn, and corners with 4 Sr and 4 Mg.", "The formation energy is relative to fcc Sr (ferromagnetic in r²SCAN+rVV10, unlike the real metal; the moments lower that metal by about 8 meV per Sr atom), hcp Mg, grey Sn and Cl₂ molecules.", "No moments survive from a start with parallel spins.", "The band gap is direct, at the zone-boundary point k = (0.5, 0, 0). The conduction bands are as low at a point near k = (0.32, 0, −0.03), to within 0.01 eV. Here k is in the reciprocal axes of the conventional cell."], "on_the_method": {"known_error": "On compounds with a large volume per atom in our tests, it missed measured formation enthalpies by 0.06 eV per atom and volumes by 1.7% on average. Its competing phases and elements may have used any of our builds. Put on one zero, their energies agreed within 0.13 meV per atom in nine of ten, but about one magnetic run in fifty ended in another state."}}, "run_times": {"relaxation_and_ground_state": ["The learned potential PET-MAD, first guess at the structure, which DFT may not use (12 atoms): 12 s on 4 vCPUs (AMD EPYC).", "r²SCAN+rVV10 single point, 2 runs (12 atoms): 13 s (24 k-points) and 22 s (36 k-points, spin-polarised) on 4 vCPUs (Intel Xeon).", "r²SCAN+rVV10 single point (12 atoms, 108 k-points): 8 s on 16 vCPUs (Intel Xeon).", "r²SCAN+rVV10 relaxation (12 atoms, 36 k-points, 6 steps): 10 s on 16 vCPUs (Intel Xeon).", "r²SCAN+rVV10 single point with band energies (12 atoms, 36 k-points, bands at 90 k-points): 8 s on 16 vCPUs (Intel Xeon).", "r²SCAN+rVV10 single point with band energies, 2 runs (12 atoms, 36 k-points): 14 s (bands at 20 k-points) and 22 s (bands at 17 k-points) on 4 vCPUs (Intel Xeon).", "r²SCAN+rVV10+SOC single point with band energies (12 atoms, 24 k-points, bands at 13 k-points): 11 s on 16 vCPUs (Intel Xeon).", "Together these used 15 vCPU-minutes."]}}